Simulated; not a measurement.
{"formula": "Cu4O(SeO3)3", "space_group": "P-1", "property": "electric field gradients and quadrupole couplings", "method": {"name": "r²SCAN+U (U = 3 eV on Cu)", "program": "dft", "known_error": "In our tests on 74 crystals, none a known magnet or with a U, 83 quadrupole couplings lay typically 10% from the measured ones, but small ones can be far off, and in four salts with nearly degenerate d orbitals Fe's Mössbauer splittings were mostly 1.6 to 3 times too large."}, "notes": ["The gradients are for atoms at rest. Vzz is the tensor's principal value of largest size. A coupling is the size of eQVzz/h, for the isotope's tabulated quadrupole moment Q (Stone, IAEA, INDC(NDS)-0833, 2021). A site's number counts its element's sites in the structure's order.", "The gradients are those of the magnetic state, whose order, uneven filling of the orbitals or slight distortion can give a site a gradient or an asymmetry that the structure's symmetry forbids. Where it makes a site's atoms differ, the largest is given. An NQR line leaves out the hyperfine field of that order, which would split it.", "The remaining notes are on the crystal's structure and ground state.", "In our tests on ten oxides and oxychlorides of divalent Cu, the gap in r²SCAN with a U missed measured ones by 0.4 eV on average, and was from 1.0 too narrow to 0.4 too wide.", "r²SCAN+U can choose the wrong magnetic order, or give one to a crystal that really has none."], "caution": "Some of these results are doubtful; see the notes after them.", "values": {"sites": {"Cu1": {"Vzz_1e21_V_per_m2": -15.9, "asymmetry": 0.66, "Vzz_axis": "at 86° to its shortest bond (to O)", "isotope": "63Cu", "quadrupole_coupling_size_MHz": 84.5, "highest_NQR_line_MHz": 45.2}, "Cu2": {"Vzz_1e21_V_per_m2": 15.5, "asymmetry": 0.85, "Vzz_axis": "towards a neighbouring O", "isotope": "63Cu", "quadrupole_coupling_size_MHz": 82.7, "highest_NQR_line_MHz": 46.1}, "Cu3": {"Vzz_1e21_V_per_m2": -14.9, "asymmetry": 0.22, "Vzz_axis": "at 89° to its shortest bond (to O)", "isotope": "63Cu", "quadrupole_coupling_size_MHz": 79.1, "highest_NQR_line_MHz": 39.9}, "Cu4": {"Vzz_1e21_V_per_m2": 15.4, "asymmetry": 0.96, "Vzz_axis": "towards a neighbouring O", "isotope": "63Cu", "quadrupole_coupling_size_MHz": 82.2, "highest_NQR_line_MHz": 47.0}, "Se1": {"Vzz_1e21_V_per_m2": -34.8, "asymmetry": 0.13}, "Se2": {"Vzz_1e21_V_per_m2": -36.0, "asymmetry": 0.13}, "Se3": {"Vzz_1e21_V_per_m2": -37.2, "asymmetry": 0.18}, "O1": {"Vzz_1e21_V_per_m2": 13.2, "asymmetry": 0.47, "isotope": "17O", "quadrupole_coupling_size_MHz": 8.15, "highest_NQR_line_MHz": 2.35}, "O2": {"Vzz_1e21_V_per_m2": -2.61, "asymmetry": 0.73, "isotope": "17O", "quadrupole_coupling_size_MHz": 1.62, "highest_NQR_line_MHz": 0.447}, "O3": {"Vzz_1e21_V_per_m2": 13.7, "asymmetry": 0.5, "isotope": "17O", "quadrupole_coupling_size_MHz": 8.5, "highest_NQR_line_MHz": 2.44}, "O4": {"Vzz_1e21_V_per_m2": 13.8, "asymmetry": 0.32, "isotope": "17O", "quadrupole_coupling_size_MHz": 8.57, "highest_NQR_line_MHz": 2.52}, "O5": {"Vzz_1e21_V_per_m2": 13.6, "asymmetry": 0.63, "isotope": "17O", "quadrupole_coupling_size_MHz": 8.43, "highest_NQR_line_MHz": 2.37}, "O6": {"Vzz_1e21_V_per_m2": 13.3, "asymmetry": 0.67, "isotope": "17O", "quadrupole_coupling_size_MHz": 8.24, "highest_NQR_line_MHz": 2.3}, "O7": {"Vzz_1e21_V_per_m2": 13.7, "asymmetry": 0.46, "isotope": "17O", "quadrupole_coupling_size_MHz": 8.47, "highest_NQR_line_MHz": 2.45}, "O8": {"Vzz_1e21_V_per_m2": 13.7, "asymmetry": 0.27, "isotope": "17O", "quadrupole_coupling_size_MHz": 8.48, "highest_NQR_line_MHz": 2.51}, "O9": {"Vzz_1e21_V_per_m2": 12.9, "asymmetry": 0.41, "isotope": "17O", "quadrupole_coupling_size_MHz": 7.97, "highest_NQR_line_MHz": 2.32}, "O10": {"Vzz_1e21_V_per_m2": 13.0, "asymmetry": 0.63, "isotope": "17O", "quadrupole_coupling_size_MHz": 8.04, "highest_NQR_line_MHz": 2.26}}}, "structure": {"cell": {"a": 7.996, "b": 8.23, "c": 8.379, "alpha": 77.36, "beta": 65.38, "gamma": 81.04}, "sites": [["Cu", "2i", 0.0129, 0.3744, 0.1742], ["Cu", "2i", 0.1026, 0.1615, 0.4809], ["Cu", "2i", 0.1795, 0.5491, 0.3918], ["Cu", "2i", 0.4121, 0.4418, 0.7389], ["Se", "2i", 0.1029, 0.2105, 0.8327], ["Se", "2i", 0.337, 0.8133, 0.5263], ["Se", "2i", 0.4489, 0.2819, 0.1178], ["O", "2i", 0.0186, 0.6406, 0.0414], ["O", "2i", 0.0307, 0.3854, 0.3943], ["O", "2i", 0.0373, 0.7919, 0.2713], ["O", "2i", 0.1278, 0.9206, 0.5713], ["O", "2i", 0.265, 0.6571, 0.7096], ["O", "2i", 0.2769, 0.323, 0.664], ["O", "2i", 0.2862, 0.3272, 0.0296], ["O", "2i", 0.3542, 0.1365, 0.2968], ["O", "2i", 0.3563, 0.7089, 0.3617], ["O", "2i", 0.411, 0.4619, 0.211]], "relaxed_in": "r²SCAN+U (U = 3 eV on Cu)", "starting_structure": "a calculated one from the Materials Project"}, "ground_state": {"method": "r²SCAN+U", "program": "dft", "energy_above_hull_meV_per_atom": 0, "magnetic_order": "antiferromagnetic"}, "notes_on_the_results": {"notes": ["By Löwdin's projections, Cu1's d orbitals hold 9.26 electrons, and dxy + dx²−y² − (dxz + dyz)/2 − dz² is −0.62, with z along the axis of Vzz; Cu2's d orbitals hold 9.27 electrons, and dxy + dx²−y² − (dxz + dyz)/2 − dz² is +0.54, with z along the axis of Vzz; Cu4's d orbitals hold 9.26 electrons, and dxy + dx²−y² − (dxz + dyz)/2 − dz² is +0.56, with z along the axis of Vzz. These counts move charge from anions to cations, so they compare only between sites with like neighbours, and to about 0.03 electron. A positive imbalance makes Vzz more positive, but uneven p orbitals, which aren't counted, often outweigh it.", "Where the asymmetry is near 1, Vzz's sign and axis say little.", "The remaining notes are on the crystal's structure and ground state.", "The electrons with a U may settle in several states, and this is the lowest that a search found in this cell."]}, "run_times": {"this_property": ["r²SCAN+U single point with electric field gradients (68 atoms, 48 k-points, spin-polarised): 11 min on 16 vCPUs (AMD EPYC).", "r²SCAN+U single point (68 atoms, 48 k-points, spin-polarised): 4.5 min on 32 vCPUs (AMD EPYC).", "Together these used 5.3 vCPU-hours."]}}